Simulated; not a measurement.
{"formula": "Mg3ZnGa", "space_group": "P1", "property": "orbital make-up of the electronic states", "method": {"name": "r²SCAN, with Löwdin's projections of the states", "program": "our DFT code", "known_error": "In our tests on 61 crystals, our DFT code and VASP agreed within 0.05 eV on a centre and 1 point on a share nine times in ten, but another choice of orbitals often changes a share by 10 to 60% of itself, and typically moves a centre by 0.1 eV, or by 0.3 for an early metal's d and 0.7 for a metal's p."}, "notes": ["Our DFT code projects the states on free atoms' orbitals, made orthogonal by Löwdin's method, and our own script averages over energy, so counts and shares are approximate.", "A shell's centre is the mean energy of the middle 80% of its filled states, over all its element's atoms, and its marks are the means around their 10% and 90% points. Its count includes its share of the bonds, so a formally empty shell has one too.", "In our tests against measurement (in arXiv:1505.05245 and arXiv:2007.11150), r²SCAN put the d states of Zn and Cd 1.6 to 3.2 eV too high.", "Energies are from the Fermi level, and states are counted down to −17 eV. A shell may have gaps between its marks, so its centre is a mean and needn't be a level. Weight in a distant band can pull a mark far out, and the centre too.", "Densities of states are of both spins, and are converged to about 5%, except beside narrow peaks and in dips. Those at the Fermi level are averaged over about 0.1 eV, so beside a steep edge they take in its tail."], "caution": "Some of these results are doubtful; see the notes after them.", "structure": {"cell": {"a": 4.904, "b": 5.996, "c": 7.069, "alpha": 89.56, "beta": 110.65, "gamma": 96.13}, "sites": [["Mg", "1a", 0, 0, 0], ["Mg", "1a", 0.1293, 0.5237, 0.0571], ["Mg", "1a", 0.3684, 0.8362, 0.4251], ["Mg", "1a", 0.5057, 0.5784, 0.8059], ["Mg", "1a", 0.6311, 0.2276, 0.179], ["Mg", "1a", 0.8571, 0.2798, 0.63], ["Zn", "1a", 0.3986, 0.0868, 0.7756], ["Zn", "1a", 0.7429, 0.7177, 0.2321], ["Ga", "1a", 0.2454, 0.2963, 0.4122], ["Ga", "1a", 0.9611, 0.7679, 0.6399]], "relaxed_in": "r²SCAN", "starting_structure": "a calculated one from the Alexandria database"}, "values": {"filled_shells": {"Zn 3d": {"electrons_per_atom": 10.0, "centre_eV": -7.6, "lower_mark_eV": -7.8, "upper_mark_eV": -7.5}, "Ga 4s": {"electrons_per_atom": 1.7, "centre_eV": -6.28, "lower_mark_eV": -8.6, "upper_mark_eV": -2.2}, "Ga 4p": {"electrons_per_atom": 3.5, "centre_eV": -2.66, "lower_mark_eV": -5.9, "upper_mark_eV": -0.6}}, "states_at_the_fermi_level_per_eV_per_atom": 0.34, "mean_states_per_eV_per_atom_in_ranges_from_the_fermi_level": {"−1.5 to 0 eV": 0.34, "−0.3 to 0 eV": 0.31, "0 to 0.3 eV": 0.33, "0 to 1.5 eV": 0.35}, "shares_at_the_fermi_level_percent": {"Ga 4p": 32, "Ga 4s": 4, "the rest": 64}, "states_at_the_fermi_level_per_eV_per_atom_of_its_element": {"Zn 3d": 0.007, "Ga 4s": 0.069, "Ga 4p": 0.53}}, "ground_state": {"method": "r²SCAN", "program": "our DFT code", "energy_above_hull_meV_per_atom": 101, "magnetic_order": "none"}, "notes_on_the_results": {"notes": ["Within 1.5 eV of the Fermi level the density of states, per eV and atom and averaged over about 0.1 eV, is highest (0.41) at +1.30 eV. Within 1.5 eV of the Fermi level it is lowest (0.28) at −0.30 eV.", "The rest of the states lies in shells that aren't named, such as most elements' outer s, or in no orbital, as between the atoms. At the Fermi level it is so large that the named shells are a poor description. Most metals' empty p shells aren't projected on, so their neighbours' counts and shares take in part of that weight."]}, "run_times": {"this_property": ["Our DFT code, r²SCAN single point with density of states (10 atoms, 288 k-points, 1,540-point k-mesh for the density of states): 3.0 min on 16 vCPUs (Intel Xeon)."]}}